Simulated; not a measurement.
{"formula": "Hf2FePd9", "space_group": "P4/mmm", "property": "orbital make-up of the electronic states", "method": {"name": "r²SCAN, with Löwdin's projections of the states", "program": "our DFT code", "known_error": "In our tests on 61 crystals, our DFT code and VASP agreed within 0.05 eV on a centre and 1 point on a share nine times in ten, but another choice of orbitals often changes a share by 10 to 60% of itself, and typically moves a centre by 0.1 eV, or by 0.3 for an early metal's d and 0.7 for a metal's p."}, "notes": ["Our DFT code projects the states on free atoms' orbitals, made orthogonal by Löwdin's method, and our own script averages over energy, so counts and shares are approximate.", "A shell's centre is the mean energy of the middle 80% of its filled states, over all its element's atoms, and its marks are the means around their 10% and 90% points. Its count includes its share of the bonds, so a formally empty shell has one too.", "Energies are from the Fermi level, and states are counted down to −12 eV, or −17 for Hf 5d. A shell may have gaps between its marks, so its centre is a mean and needn't be a level. Weight in a distant band can pull a mark far out, and the centre too.", "Densities of states are of both spins, and are converged to about 5%, except beside narrow peaks and in dips. Those at the Fermi level are averaged over about 0.1 eV, so beside a steep edge they take in its tail.", "The rest of the states lies in shells that aren't named, such as most elements' outer s, or in no orbital, as between the atoms. Most metals' empty p shells aren't projected on, so their neighbours' counts and shares take in part of that weight.", "These states are calculated without spin–orbit coupling, which would split Hf 5d.", "The remaining notes are on the crystal's structure and ground state.", "r²SCAN can give a metal moments that are too large, or that the real one lacks, and can choose the wrong order."], "structure": {"cell": {"a": 3.951, "c": 11.793}, "sites": [["Hf", "2g", 0, 0, 0.3272], ["Fe", "1a", 0, 0, 0], ["Pd", "1c", 0.5, 0.5, 0], ["Pd", "2e", 0, 0.5, 0.5], ["Pd", "2h", 0.5, 0.5, 0.3318], ["Pd", "4i", 0, 0.5, 0.1625]], "relaxed_in": "r²SCAN", "starting_structure": "a calculated one from the Alexandria database"}, "values": {"filled_shells": {"Hf 5d": {"electrons_per_atom": 2.7, "centre_eV": -3.29, "lower_mark_eV": -5.3, "upper_mark_eV": -0.8}, "Fe 3d": {"electrons_per_atom": 6.3, "centre_eV": -4.19, "lower_mark_eV": -5.5, "upper_mark_eV": -1.3}, "Pd 4d": {"electrons_per_atom": 9.3, "centre_eV": -3.1, "lower_mark_eV": -5.0, "upper_mark_eV": -1.1}}, "states_at_the_fermi_level_per_eV_per_atom": 0.15, "mean_states_per_eV_per_atom_in_ranges_from_the_fermi_level": {"−1.5 to 0 eV": 0.88, "−0.3 to 0 eV": 0.37, "0 to 0.3 eV": 0.13, "0 to 1.5 eV": 0.38}, "shares_at_the_fermi_level_percent": {"Pd 4d": 26, "Fe 3d": 20, "Hf 5d": 17, "the rest": 38}, "states_at_the_fermi_level_per_eV_per_atom_of_its_element": {"Hf 5d": 0.15, "Fe 3d": 0.35, "Pd 4d": 0.05}}, "ground_state": {"method": "r²SCAN", "program": "our DFT code", "energy_above_hull_meV_per_atom": 0, "magnetic_order": "antiferromagnetic"}, "notes_on_the_results": {"notes": ["Within 1.5 eV of the Fermi level the density of states, per eV and atom and averaged over about 0.1 eV, is highest (1.25) at the lower end of that range. Within 1.5 eV of the Fermi level it is lowest (0.13) at +0.20 eV."]}, "run_times": {"this_property": ["Our DFT code, r²SCAN single point with density of states (24 atoms, 225 k-points, 1,377-point k-mesh for the density of states, spin-polarised): 3.6 min on 16 vCPUs (AMD EPYC)."]}}